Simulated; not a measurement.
{"material": "amorphous Zr₀.₆Ga₀.₄O₁.₁N₀.₄₇ on 4H-SiC", "family": "amorphous insulators on GaN and silicon carbide", "design": {"channel": "4H-SiC", "host": "Zr", "guest": "Ga", "share": 0.4, "nitrogen": 0.3}, "what": "one cell of amorphous Zr₀.₆Ga₀.₄O₁.₁N₀.₄₇", "formula": "Ga17Zr26N21O46", "method": "Quenched from the melt with the learned potential PET-MAD, which also gave the vibrations, and relaxed with its cell in r²SCAN (our DFT code). The gap with vibrations is from one snapshot, so its difference from the gap at rest is noisy. A gap is at Γ. It passes over one filled level for every 20 anions, and up to as many empty ones that are spread over fewer than ten atoms. The optical permittivity is from r²SCAN in VASP.", "check_against_measurements": {"summary": "Barriers for holes were compared with 18 photoemission values from three groups, mostly of simple oxides on GaN. A change of insulator within one group's values was 0.63 eV off, against 1.03 eV for predicting no change, but among the metal oxides alone it was hardly better than predicting no change. Barriers for electrons failed the same check (1.6 eV off, no better than no change), and oxynitrides, the interface's own dipole and the other properties are unchecked.", "properties": {"barrier for holes": {"bar": "missed, with an error in a change of 0.63 eV, where 0.5 was allowed and predicting no change gives 1.03", "least_change_taken_as_resolved": "0.65 eV"}}, "failed": {"barrier for electrons": "an error in a change of 1.63 eV, against a bar of 0.50 and 1.60 for predicting no change"}}, "known_limit": "Against 12 measured cases on GaN and SiC, ten of this method's conduction edges were within about 0.8 eV, as often high as low. MgO's was about 3 eV too low, and that of an oxide of Al and Ti 1.5 eV too high. So a change in the barrier for electrons between insulators was no better than predicting none.", "caveats": ["By our own rule, a cell is partly crystallised if its cations' strongest Bragg peak is over half a perfect crystal's. Glassy ones have 0.15 to 0.4 of it, and some lie between.", "The hybrid's gaps of these glasses can miss those of real films by about 2 eV either way. Silica's is 9.9 eV against a measured 8.9 (Afanas'ev and Stesmans, 2000), and MgO's barriers on GaN are 2.3 eV for holes and 0.1 for electrons, against a measured 1.2 and 2.8 (Supardan and colleagues, 2019)."], "quench_ps": 13.8, "partly_crystallised": false, "density_g_cm3": 5.368, "optical_permittivity_zz": 5.17, "gap_ev": {"r2scan": 2.96, "hse06": 3.828, "dielectric_dependent_pbe0": 4.107, "dielectric_dependent_pbe0_with_vibrations": 3.791}, "cations": {"Ga": {"anions_around": 4.176, "median_bond_angstrom": 1.923}, "Zr": {"anions_around": 6.269, "median_bond_angstrom": 2.155}}, "largest_force_left_ev_angstrom": 0.064, "structure_from_learned_potential": {"lattice_angstrom": [[11.293, 0.0, 0.0], [0.0, 11.293, 0.0], [0.0, 0.0, 11.293]], "sites_fractional": [["Ga", 0.5714, 0.6025, 0.1955], ["O", 0.3598, 0.3624, 0.3549], ["O", 0.8648, 0.3228, 0.2356], ["Ga", 0.9828, 0.2551, 0.1412], ["N", 0.7292, 0.2, 0.8979], ["N", 0.8951, 0.3283, 0.4953], ["N", 0.2551, 0.4768, 0.1818], ["Zr", 0.485, 0.9597, 0.8598], ["O", 0.5409, 0.4515, 0.13], ["O", 0.4096, 0.5559, 0.9528], ["O", 0.1454, 0.1348, 0.8002], ["O", 0.5484, 0.8666, 0.262], ["O", 0.0504, 0.7701, 0.1296], ["N", 0.6772, 0.2144, 0.588], ["Zr", 0.0209, 0.7632, 0.7099], ["Ga", 0.7737, 0.2223, 0.4494], ["Zr", 0.9206, 0.4676, 0.9281], ["O", 0.3466, 0.8745, 0.7703], ["Ga", 0.1271, 0.2922, 0.8601], ["Zr", 0.5664, 0.6623, 0.4699], ["O", 0.6831, 0.5101, 0.5344], ["Ga", 0.0467, 0.0727, 0.6584], ["Zr", 0.8989, 0.1356, 0.9199], ["O", 0.8143, 0.4102, 0.7734], ["Zr", 0.6974, 0.932, 0.3426], ["O", 0.1399, 0.7206, 0.579], ["O", 0.5083, 0.2836, 0.9528], ["N", 0.1078, 0.1471, 0.5239], ["O", 0.6623, 0.7065, 0.637], ["Zr", 0.9644, 0.9472, 0.1221], ["Zr", 0.7022, 0.3765, 0.1972], ["O", 0.9252, 0.5932, 0.0723], ["N", 0.1286, 0.9284, 0.6825], ["O", 0.9295, 0.6391, 0.834], ["Ga", 0.6104, 0.1597, 0.0195], ["Ga", 0.259, 0.5328, 0.8862], ["N", 0.9894, 0.5305, 0.3044], ["Zr", 0.7143, 0.8645, 0.6932], ["O", 0.3349, 0.0353, 0.9566], ["N", 0.6421, 0.8282, 0.8609], ["N", 0.5821, 0.9984, 0.0258], ["Zr", 0.8419, 0.6933, 0.2468], ["Ga", 0.1872, 0.4536, 0.6522], ["N", 0.4697, 0.6354, 0.3133], ["N", 0.4558, 0.2247, 0.504], ["Ga", 0.1048, 0.1114, 0.3659], ["Zr", 0.3822, 0.3893, 0.0622], ["Zr", 0.3963, 0.9266, 0.3671], ["Zr", 0.547, 0.6799, 0.9247], ["O", 0.3742, 0.9969, 0.5514], ["Ga", 0.7401, 0.161, 0.7295], ["N", 0.0873, 0.9931, 0.2522], ["O", 0.8854, 0.8673, 0.6815], ["Zr", 0.2902, 0.1604, 0.5498], ["Zr", 0.1958, 0.9618, 0.8561], ["Ga", 0.475, 0.8967, 0.1154], ["O", 0.2844, 0.3152, 0.6538], ["Zr", 0.473, 0.2151, 0.3139], ["O", 0.724, 0.7462, 0.3776], ["N", 0.9996, 0.3004, 0.9783], ["O", 0.2295, 0.8789, 0.4272], ["O", 0.6332, 0.3206, 0.3676], ["O", 0.7698, 0.4151, 0.0189], ["N", 0.3324, 0.927, 0.1944], ["O", 0.2999, 0.113, 0.361], ["O", 0.1766, 0.4975, 0.4921], ["N", 0.5386, 0.3717, 0.7307], ["O", 0.8663, 0.9583, 0.9475], ["N", 0.8009, 0.86, 0.1676], ["N", 0.0858, 0.2604, 0.2772], ["O", 0.7891, 0.0812, 0.3692], ["O", 0.9025, 0.117, 0.1081], ["Zr", 0.4006, 0.279, 0.7916], ["N", 0.056, 0.3935, 0.7426], ["Zr", 0.2769, 0.8384, 0.6021], ["Zr", 0.329, 0.5403, 0.3679], ["Zr", 0.2492, 0.0623, 0.1255], ["O", 0.6253, 0.6956, 0.0762], ["O", 0.4353, 0.783, 0.5056], ["O", 0.9754, 0.7676, 0.3625], ["Zr", 0.0431, 0.6207, 0.4567], ["O", 0.5401, 0.0534, 0.3762], ["O", 0.6561, 0.9291, 0.5273], ["O", 0.1245, 0.5688, 0.979], ["O", 0.4276, 0.1128, 0.7358], ["O", 0.2469, 0.5811, 0.7355], ["O", 0.0951, 0.8054, 0.8757], ["O", 0.6308, 0.0241, 0.7383], ["Ga", 0.9474, 0.3086, 0.6499], ["Zr", 0.5494, 0.0778, 0.5726], ["O", 0.1868, 0.6727, 0.3169], ["N", 0.273, 0.3604, 0.9089], ["Zr", 0.7721, 0.5652, 0.6731], ["N", 0.345, 0.2271, 0.1529], ["Ga", 0.72, 0.8928, 0.0087], ["O", 0.7239, 0.5509, 0.2479], ["Ga", 0.2364, 0.3205, 0.2481], ["Ga", 0.0171, 0.7002, 0.9715], ["Zr", 0.1067, 0.5835, 0.1738], ["Ga", 0.9724, 0.3718, 0.3585], ["N", 0.9115, 0.1527, 0.7262], ["O", 0.6623, 0.5653, 0.8351], ["O", 0.434, 0.8147, 0.9768], ["O", 0.6096, 0.2193, 0.1703], ["Ga", 0.1228, 0.8369, 0.3107], ["O", 0.9252, 0.6272, 0.5963], ["O", 0.1057, 0.0128, 0.0104], ["Zr", 0.652, 0.3857, 0.8729], ["Zr", 0.5541, 0.3722, 0.5486], ["O", 0.4493, 0.5238, 0.5147]]}, "structure_after_r2scan": {"lattice_angstrom": [[11.175, -0.159, 0.288], [-0.159, 11.368, 0.035], [0.288, 0.035, 11.179]], "sites_fractional": [["Ga", 0.5862, 0.6052, 0.1813], ["O", 0.3643, 0.3647, 0.3595], ["O", 0.8631, 0.3254, 0.2339], ["Ga", 0.9853, 0.2544, 0.1398], ["N", 0.7201, 0.2041, 0.8989], ["N", 0.8899, 0.3364, 0.5008], ["N", 0.2557, 0.4749, 0.1883], ["Zr", 0.4928, 0.9549, 0.8579], ["O", 0.5604, 0.4598, 0.0922], ["O", 0.4076, 0.5624, 0.9574], ["O", 0.2046, 0.1519, 0.7825], ["O", 0.5435, 0.8595, 0.2626], ["O", 0.0556, 0.7743, 0.1377], ["N", 0.6675, 0.2184, 0.5926], ["Zr", 0.0117, 0.7683, 0.7173], ["Ga", 0.7645, 0.2315, 0.4509], ["Zr", 0.9253, 0.4654, 0.9181], ["O", 0.3482, 0.8718, 0.7733], ["Ga", 0.133, 0.292, 0.8532], ["Zr", 0.5659, 0.658, 0.468], ["O", 0.663, 0.503, 0.5249], ["Ga", 0.0096, 0.0344, 0.6456], ["Zr", 0.8861, 0.1397, 0.9218], ["O", 0.8133, 0.4183, 0.784], ["Zr", 0.6957, 0.9311, 0.3346], ["O", 0.132, 0.7149, 0.5942], ["O", 0.498, 0.2741, 0.9588], ["N", 0.0867, 0.1488, 0.5363], ["O", 0.6603, 0.6985, 0.632], ["Zr", 0.9684, 0.9536, 0.1197], ["Zr", 0.7029, 0.378, 0.1995], ["O", 0.9273, 0.5984, 0.0773], ["N", 0.1345, 0.9339, 0.6835], ["O", 0.9408, 0.6422, 0.8397], ["Ga", 0.6018, 0.1556, 0.0229], ["Ga", 0.2663, 0.5353, 0.8824], ["N", 0.9881, 0.5355, 0.3074], ["Zr", 0.7168, 0.8602, 0.6753], ["O", 0.3442, 0.0363, 0.9585], ["N", 0.6438, 0.8288, 0.849], ["N", 0.5844, 0.9928, 0.0283], ["Zr", 0.8522, 0.695, 0.2468], ["Ga", 0.2032, 0.4571, 0.6479], ["N", 0.4824, 0.6211, 0.3064], ["N", 0.4469, 0.2101, 0.5097], ["Ga", 0.1042, 0.1166, 0.3706], ["Zr", 0.3815, 0.3944, 0.0617], ["Zr", 0.3929, 0.9222, 0.3721], ["Zr", 0.5499, 0.6823, 0.923], ["O", 0.3708, 0.9894, 0.5559], ["Ga", 0.7383, 0.1688, 0.7288], ["N", 0.0851, 0.9987, 0.2537], ["O", 0.8956, 0.8898, 0.6589], ["Zr", 0.2787, 0.1472, 0.5742], ["Zr", 0.2034, 0.9741, 0.8509], ["Ga", 0.4699, 0.8927, 0.1183], ["O", 0.3139, 0.3283, 0.6465], ["Zr", 0.4662, 0.2121, 0.3198], ["O", 0.7239, 0.745, 0.3746], ["N", 0.001, 0.2958, 0.9725], ["O", 0.2203, 0.8773, 0.4352], ["O", 0.6248, 0.3206, 0.3698], ["O", 0.7809, 0.4107, 0.0203], ["N", 0.3274, 0.9316, 0.2016], ["O", 0.2842, 0.1185, 0.3787], ["O", 0.1722, 0.4996, 0.4904], ["N", 0.5404, 0.3691, 0.7409], ["O", 0.8656, 0.9603, 0.9457], ["N", 0.8059, 0.8632, 0.1712], ["N", 0.0799, 0.2628, 0.2804], ["O", 0.7784, 0.0838, 0.3762], ["O", 0.9, 0.1167, 0.1121], ["Zr", 0.3981, 0.265, 0.8022], ["N", 0.0665, 0.383, 0.7299], ["Zr", 0.2785, 0.8277, 0.609], ["Zr", 0.3284, 0.5429, 0.3648], ["Zr", 0.2516, 0.0658, 0.1242], ["O", 0.6403, 0.7109, 0.0667], ["O", 0.423, 0.774, 0.4969], ["O", 0.9783, 0.767, 0.3711], ["Zr", 0.0389, 0.6222, 0.4625], ["O", 0.5346, 0.0511, 0.3699], ["O", 0.6416, 0.9161, 0.5207], ["O", 0.1311, 0.5729, 0.979], ["O", 0.4417, 0.1022, 0.739], ["O", 0.2639, 0.5839, 0.7302], ["O", 0.0898, 0.8182, 0.8797], ["O", 0.6425, 0.0177, 0.7294], ["Ga", 0.9856, 0.2783, 0.6221], ["Zr", 0.5502, 0.0747, 0.5714], ["O", 0.1929, 0.675, 0.3155], ["N", 0.2749, 0.3658, 0.9133], ["Zr", 0.7563, 0.5457, 0.6628], ["N", 0.3416, 0.2284, 0.1584], ["Ga", 0.7199, 0.8871, 0.0096], ["O", 0.7297, 0.5517, 0.2407], ["Ga", 0.237, 0.3198, 0.2591], ["Ga", 0.0236, 0.7017, 0.9773], ["Zr", 0.1133, 0.5868, 0.1755], ["Ga", 0.9683, 0.3761, 0.3567], ["N", 0.9121, 0.147, 0.7297], ["O", 0.6575, 0.5654, 0.8332], ["O", 0.4325, 0.8111, 0.9807], ["O", 0.6032, 0.2241, 0.1699], ["Ga", 0.1254, 0.8428, 0.3078], ["O", 0.9098, 0.6331, 0.6013], ["O", 0.1097, 0.0301, 0.0037], ["Zr", 0.6451, 0.3918, 0.8913], ["Zr", 0.5184, 0.3727, 0.5578], ["O", 0.4334, 0.5303, 0.5193]]}, "run_times": ["r²SCAN and HSE06 on the channel's crystal in our DFT code (8 atoms): 8 s on 16 vCPUs (Intel Xeon).", "melt, quench and vibrations of the glass with PET-MAD, 6 runs (110 atoms): 1,210 to 2,549 s each on 4 vCPUs (AMD EPYC, Intel Xeon).", "r²SCAN relaxation of the glass in our DFT code, 6 runs (110 atoms): 257 to 848 s each on 16 vCPUs (Intel Xeon).", "levels of the glass in our DFT code, once with HSE06 and twice with dielectric-dependent PBE0, 6 runs (110 atoms): 378 to 1,066 s each on 16 vCPUs (Intel Xeon).", "melt and quench of the insulator on the channel with PET-MAD, 10 runs (281 atoms): 705 to 1,694 s each on 16 vCPUs (AMD EPYC, Intel Xeon).", "r²SCAN relaxation of the stack in our DFT code, 10 runs (377 atoms): 244 to 441 s each on 16 vCPUs (Intel Xeon)."]}